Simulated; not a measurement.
{"formula": "Zr5Ir3", "space_group": "P6_3/mcm", "property": "phonon-limited electrical resistivity", "method": {"name": "An attempt at harmonic phonons and their coupling to the electrons by linear response in PBEsol, with spin–orbit coupling, and then at the Boltzmann equation, whose result our own script scales to the converged plasma energy", "program": "dft"}, "notes": ["The second relaxation has no spin–orbit coupling.", "It's in PBEsol since we don't run r²SCAN's linear response with spin–orbit coupling.", "The remaining notes are on the crystal's structure and ground state.", "A real form can lie above another if it is made at high pressure or temperature. DFT can also misrank two forms, as r²SCAN puts rutile above anatase, and hcp Co above bcc."], "caution": "Some of these results are doubtful; see the notes after them.", "values": {"resistivity_300K_microohm_cm": null}, "structure": {"cell": {"a": 8.039, "c": 5.52}, "sites": [["Zr", "4d", "1/3", "2/3", 0], ["Zr", "6g", 0.2427, 0, 0.25], ["Ir", "6g", 0.6024, 0, 0.25]], "relaxed_in": "r²SCAN", "starting_structure": "a calculated one from the Materials Project"}, "ground_state": {"method": "r²SCAN", "program": "dft", "energy_above_hull_meV_per_atom": 10, "magnetic_order": "none"}, "notes_on_the_results": {"notes": ["No value is given. Its Fermi surface has features that are too fine for the mesh. There were 2 runs, in which the phonons' mesh, the k-points and the Fermi surface's mesh stood for supercells of the following widths. At 16, 32 and 96 Å, the Fermi surface wasn't well resolved, and λ was 0.43. At 16, 32 and 128 Å, the same happened. No larger mesh was tried, by our limits on a calculation's memory and time.", "The run's numbers follow all the same. They may be far off.", "The DFT code relaxed the crystal again in PBEsol, where its volume is 2.6% smaller. Linear response gave its harmonic phonons and their coupling to the electrons, with spin–orbit coupling, on a mesh that stands for a supercell 16 Å wide. The electrons' smearing of 0.4 eV, with which the phonons were calculated, can hide a weak charge-density wave. For the sums over the Fermi surface, the phonons and their coupling were interpolated onto a much denser mesh.", "By the Boltzmann equation, phonons give a perfect crystal 124 μΩ cm at 300 K, as the inverse of its mean conductivity. It is 313 in the plane of a and b, and 56.2 along c.", "Carriers, in PBEsol: a plasma energy of 2.32 eV, 0.61 states per eV per atom at the Fermi level, and a root mean square speed of 0.25 × 10⁶ m/s. The plasma energy is a root mean square over directions. It is 1.35 in the plane of a and b, and 3.54 along c. The density of states is averaged over much less than 0.1 eV, and a mean over that range differs from it.", "Scattering: λ = 0.43, and λ_tr = 0.47 with each collision counted by how much it turns the current. Half of λ_tr comes from phonons under 13.8 meV. The lifetime, by Drude's formula, is 7.31 fs.", "In μΩ cm, the resistivity is 1207 λ_tr over the square of the plasma energy in eV, times 0.97 for how fully 300 K excites the phonons, and times 1.22 for the rest: the current favours the states that scatter least, and the bands change within kT of the Fermi level. With only the temperature and the phonons' excitation changed, as in Ziman's formula, it rises by 0.352% per K at 300 K, and falls to 22.6 μΩ cm at 77 K, where that formula errs high. Half of the resistivity at 77 K comes from phonons under 11.5 meV.", "The mean free path, weighted by the current, is 1.98 nm. That is so short that a real crystal's resistivity would begin to saturate, below this value. A square wire 8 nm wide along c, the best of three directions at right angles, would have 62.0 μΩ cm, if its walls scatter every electron diffusely. Wires in other directions may differ: in our two tests on cubic metals, they gave up to 7% more in NiAl, and about twice as much in ReO₃.", "By Drude's formula, the resistivity is scaled from the plasma energy on the Fermi surface's mesh to the converged one. The mean free path isn't scaled, and its change with the mesh isn't given. With an eighth of the points on the mesh for the Fermi surface, the resistivity comes out 4% lower, and changes by up to 5% along single directions, and the wire's differs by 5%. That is usually mostly the coarser mesh's own error, and no error bar. The density of states on the mesh for the Fermi surface is 11% below the converged one, so λ is probably about as much too low. The figure that is given for the states at the Fermi level is the converged one, and not the mesh's. These numbers are from the run at 16, 32 and 128 Å. At q = (0, 0, 0.5) and q = (0.5, 0, 0.5) in the reciprocal axes of the cell that is given, where a distortion would double the primitive cell, the phonons are merely interpolated, so an instability there could be missed.", "The remaining notes are on the crystal's structure and ground state.", "The crystal lies 10 meV per atom above another structure of this formula, one from the Materials Project in space group P6_122."], "on_the_method": {"known_error": "In our tests on 16 heavy metals it gave 0.6 to 1.3 times the measured resistivities, and typically 0.85 times. Those runs had passed the checks that this one failed."}}, "run_times": {"this_property": ["PBEsol single point, 2 runs (16 atoms): 10 s (36 k-points) and 32 s (441 k-points) on 4 vCPUs (Intel Xeon).", "PBEsol relaxation (16 atoms, 175 k-points, 5 steps): 10 s on 16 vCPUs (AMD EPYC).", "PBEsol+SOC DFPT electron–phonon coupling with its ground state, Boltzmann resistivity and Eliashberg equations, 2 runs (16 atoms, 96 k-points, 12-point q-mesh): 1.7 h (2,592-point fine k- and q-mesh) and 1.9 h (6,144-point fine k- and q-mesh) on 60 vCPUs (Intel Xeon).", "Together these used 216 vCPU-hours."]}}